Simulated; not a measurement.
{"formula": "GeSe", "space_group": "Pnma", "property": "a dopant's or impurity's charge states, levels and formation energy", "of": {"defect": "Au on Ge's site"}, "series": ["Guests on Ge's site in GeSe (Pnma)", "Au on Ge's site in different crystals"], "results": {"r²SCAN+rVV10": {"method": {"name": "r²SCAN+rVV10 supercell at one k-point, searched from several starting structures in PBEsol, corrected for its size, and set against HSE06's band edges, with the energies of the states that are stable or nearly so from a larger supercell of 96 atoms at four k-points", "program": "VASP 6.6.1 for the supercells and the alignment of the band edges, and our DFT code for the host's permittivities, gap in HSE06 and competing phases, with our own scripts for the search, the relaxations and the size correction", "known_error": "As it's run here, against 33 measured levels of 4d and 5d metals on a site (21 in Si or Ge), this method was 0.18 eV off on average, or 14% of the gap (35% at worst), and mostly too high, where guessing mid-gap is 26% off. Any that it didn't find in the gap (5) count as at its edge. That passed our mark. As it's run here, 23 levels of single acceptors were 0.20 eV from measured ones on average, or 48% of their mean depth, and mostly too deep. It gave no value for 1 more, which may be the harder ones. The tests of the method as it's run here weren't blind: the calculation, and our rules for which values count, were refined after results on those cases had been seen, though nothing was fitted to them. With earlier builds and no larger supercell, a blind test missed our pass mark on 15 acceptors, whose depths were 0.20 eV from measured ones on average (75% of the mean depth), and mostly too large. Formation energies were checked only for 8 interstitial 3d metals in Si, and were 0.43 eV (16%) from measured ones on average, and mostly too low.", "formation_energies": "They are VASP's, all raised by 0.04 eV, which is our DFT code's difference from it on single points at a charge of −1, each with its own elements. That is because VASP's PAW files here are lighter."}, "values": {"host_band_gap_in_HSE06_eV": 1.36, "stable_charges": [0, -1, -3], "further_charges_may_be_stable": true, "transition_levels": [{"charges": "0/-1", "above_valence_band_eV": 0.06, "below_conduction_band_eV": 1.3, "kind": "probably a shallow acceptor"}, {"charges": "-1/-3", "above_valence_band_eV": 1.1, "below_conduction_band_eV": 0.26}], "formation_energy_with_fermi_level_at_valence_band_top_eV": {"0": 1.47, "-1": 1.52, "-2": 2.73, "-3": 3.72}, "formation_energy_with_fermi_level_in_mid_gap_eV": 0.85, "growth_for_these_energies": {"favours_the_defect": "most", "chemical_potentials_from_elements_at_0_K_eV": {"Au": 0.0, "Ge": 0.0}, "in_equilibrium_with": ["the phases into which the crystal would decompose, in its place", "elemental Au", "elemental Ge"]}, "unpaired_electrons": {"0": 1, "-1": 0, "-3": 0}}, "bader_charges": {"method": "Bader's partition of r²SCAN+rVV10's density in our DFT code, on VASP's structures and spins, in units of e. They are usually much smaller than formal charges.", "by_the_cell's_charge": {"0": {"guest": 0.04, "atom_that_it_replaces": 0.69, "nearest_neighbours": [{"element": "Se", "count": 3, "mean_charge": -0.54, "in_the_perfect_crystal": -0.69}]}, "−1": {"guest": -0.04, "atom_that_it_replaces": 0.69, "nearest_neighbours": [{"element": "Se", "count": 3, "mean_charge": -0.6, "in_the_perfect_crystal": -0.69}]}, "−3": {"guest": -0.35, "atom_that_it_replaces": 0.69, "nearest_neighbours": [{"element": "Ge", "count": 2, "mean_charge": 0.64, "in_the_perfect_crystal": 0.69}, {"element": "Se", "count": 2, "mean_charge": -0.71, "in_the_perfect_crystal": -0.69}]}}}, "second_code": {"method": "Our DFT code repeated the stable states in r²SCAN+rVV10 as single points on VASP's structures and spins, with its own PAW files and its own energies of the elements. It then searched each for a lower electronic state, with the spin free and the atoms held. The structures, the band edges, any change in a larger supercell and any hydrogen-like estimate are taken from the first calculation, so those aren't checked.", "levels_above_valence_band": {"(0/−1)": {"VASP_eV": 0.06, "dft_eV": 0.06, "difference_as_percent_of_the_gap": 0.4}, "(−1/−3)": {"VASP_eV": 1.1, "dft_eV": 1.12, "difference_as_percent_of_the_gap": 2.1}}, "formation_energy_from_the_elements_in_mid_gap": {"VASP_eV": 0.8, "dft_eV": 0.85, "difference_as_percent": 5.4}, "search_by_charge": {"0": "It found no state more than 0.05 eV lower.", "−1": "It found no state more than 0.05 eV lower.", "−3": "It found no state more than 0.05 eV lower."}}}, "HSE06": {"method": {"name": "HSE06 supercell at one k-point, with the atoms relaxed from where r²SCAN+rVV10 left them after a search in PBEsol, and corrected for its size, with r²SCAN+rVV10's changes of energy in a larger supercell of 96 atoms at four k-points", "program": "Our DFT code, after the semilocal runs in VASP 6.6.1, with our own scripts for the search, the relaxations and the size correction", "known_error": "As it's run here, against 33 measured levels of 4d and 5d metals on a site (21 in Si or Ge), this method was 0.12 eV off on average, or 10% of the gap (32% at worst), and mostly too high, where guessing mid-gap is 26% off. Any that it didn't find in the gap (6) count as at its edge. That passed our mark. As it's run here, 22 levels of single acceptors were 0.12 eV from measured ones on average, or 29% of their mean depth. It gave no value for 2 more, which may be the harder ones. The tests of the method as it's run here weren't blind: the calculation, and our rules for which values count, were refined after results on those cases had been seen, though nothing was fitted to them."}, "values": {"host_band_gap_eV": 1.37, "stable_charges": [0, -1, -3], "further_charges_may_be_stable": true, "transition_levels": [{"charges": "0/-1", "above_valence_band_eV": 0.14, "below_conduction_band_eV": 1.23, "doubt": "Its hole may be widely spread, which in so small a cell makes it too deep"}, {"charges": "-1/-3", "above_valence_band_eV": 1.26, "below_conduction_band_eV": 0.1}]}}, "DD-RSH-CAM": {"method": {"name": "DD-RSH-CAM supercell at one k-point, with the atoms relaxed from where r²SCAN+rVV10 left them after a search in PBEsol, and corrected for its size, with r²SCAN+rVV10's changes of energy in a larger supercell of 96 atoms at four k-points", "program": "Our DFT code, after the semilocal runs in VASP 6.6.1, with our own scripts for the search, the relaxations and the size correction", "known_error": "As it's run here, against 31 measured levels of 4d and 5d metals on a site (21 in Si or Ge), this method was 0.17 eV off on average, or 13% of the gap (32% at worst), and mostly too high, where guessing mid-gap is 25% off. Any that it didn't find in the gap (6) count as at its edge. That passed our mark. It gave no value for 2 more. As it's run here, 20 levels of single acceptors were 0.53 eV from measured ones on average, or 122% of their mean depth, and mostly too deep. We count that as a miss. It gave no value for 4 more, which may be the harder ones. The tests of the method as it's run here weren't blind: the calculation, and our rules for which values count, were refined after results on those cases had been seen, though nothing was fitted to them."}, "values": {"host_band_gap_eV": 1.31, "stable_charges": [0, -1, -3], "further_charges_may_be_stable": true, "transition_levels": [{"charges": "0/-1", "above_valence_band_eV": 0.15, "below_conduction_band_eV": 1.16, "doubt": "Its hole may be widely spread, which in so small a cell makes it too deep"}, {"charges": "-1/-3", "above_valence_band_eV": 1.27, "below_conduction_band_eV": 0.04}]}}}, "formation_energy_from_the_elements_in_mid_gap": {"about": "The guest comes from its element at 0 K, and any atom that it replaces returns to its own, so no compound limits their chemical potentials. The Fermi level is in the middle of HSE06's gap, and each method has its own lowest charge there. The elements have r²SCAN's structures and magnetic orders in each method, but for weak moments and moves worth under 0.05 eV, and any change that r²SCAN found in a larger supercell is added in each. Unless it's noted otherwise, the r²SCAN and rev-vdW-DF2 values are VASP's, shifted by our DFT code's difference from it on single points in r²SCAN. The HSE06 value comes from the same code and supercells as its levels, with no dispersion forces. The rev-vdW-DF2 value comes from single points in VASP on r²SCAN's structures and spins, at each charge within 0.5 eV of the lowest in r²SCAN. HSE06's and rev-vdW-DF2's formation energies haven't been checked against measurements.", "r²SCAN+rVV10": {"program": "VASP, shifted towards our DFT code", "charge": -1, "energy_eV": 0.85}, "HSE06": {"program": "our DFT code", "charge": -1, "energy_eV": 0.68, "by_charge_with_fermi_level_at_valence_band_top_eV": {"0": 1.23, "−1": 1.36, "−3": 3.89}}, "rev-vdW-DF2": {"program": "VASP, shifted towards our DFT code", "charge": -1, "energy_eV": 1.08}, "agreement": {"on_the_sign": "they agree", "spread_eV": 0.4, "spread_as_percent_of_the_mean_size": 46}}, "explaining_quantities": {"about": "These are for the first supercell, and the charges that came out stable, except those whose energy is only an estimate. Each functional relaxes from the last one's structure, and stops once it's predicted to gain under 8 meV more (16 in r²SCAN, after its first step), so distances may be a few hundredths of an Å off its own minimum, or still the last one's. One k-point can split bonds that should be equal, by as much as 6% for a soft centre in a narrow gap, and so a splitting of that size doesn't show a real distortion. A guest's move off its site may be false too. Orbitals are Kohn–Sham ones at the supercell's one k-point, which misses the band edges, and count from that functional's own valence-band top with no correction for the cell's charge, so they aren't transition levels. The nearest atoms needn't all be bonded.", "host_band_edges_on_r²SCAN+rVV10's_structure_with_the_mean_potentials_aligned": {"r²SCAN+rVV10": {"valence_band_top_eV": 0.0, "conduction_band_bottom_eV": 1.02}, "HSE06": {"valence_band_top_eV": -0.15, "conduction_band_bottom_eV": 1.21}}, "host_static_permittivity_in_r²SCAN_principal_values": [16.9, 17.6, 22.3], "r²SCAN+rVV10": {"moments_and_shares": "within VASP's atomic spheres", "nearest_atoms_of_the_replaced_atom_Å": {"Se": [2.55, 2.56]}, "by_charge": {"0": {"nearest_atoms_Å": {"Se": [2.7]}, "guest_off_its_site_Å": 0.9, "largest_move_of_a_host_atom_Å": 0.38, "the_cell's_moment_μB": 1, "moment_on_the_guest_μB": 0.13, "highest_filled_orbital": {"eV": 0.04, "percent_on_the_guest": 14}, "lowest_empty_orbital": {"eV": 0.25, "percent_on_the_guest": 19}}, "-1": {"nearest_atoms_Å": {"Se": [2.59]}, "largest_move_of_a_host_atom_Å": 0.5, "the_cell's_moment_μB": 0, "highest_filled_orbital": {"eV": -0.03, "percent_on_the_guest": 14}, "lowest_empty_orbital": {"eV": 1.42, "percent_on_the_guest": 1}}, "-3": {"nearest_atoms_Å": {"Ge": [2.49], "Se": [2.78, 2.85, 3.0]}, "guest_off_its_site_Å": 0.83, "largest_move_of_a_host_atom_Å": 0.66, "the_cell's_moment_μB": 0, "highest_filled_orbital": {"eV": 0.22}, "lowest_empty_orbital": {"eV": 1.38, "percent_on_the_guest": 1}}}}, "HSE06": {"moments_and_shares": "Hirshfeld's and Voronoi's, in our DFT code", "nearest_atoms_of_the_replaced_atom_Å": {"Se": [2.55, 2.56]}, "by_charge": {"+1": {"is_settled": false, "nearest_atoms_Å": {"Se": [2.63, 2.65], "Ge": [2.97]}, "guest_off_its_site_Å": 1.36, "largest_move_of_a_host_atom_Å": 0.48, "the_cell's_moment_μB": 0, "highest_filled_orbital": {"eV": -0.2, "percent_on_the_guest": 2}, "lowest_empty_orbital": {"eV": 0.5}}, "0": {"nearest_atoms_Å": {"Se": [2.44, 2.69]}, "guest_off_its_site_Å": 0.88, "largest_move_of_a_host_atom_Å": 0.38, "the_cell's_moment_μB": 1, "moment_on_the_guest_μB": 0.14, "highest_filled_orbital": {"eV": 0.01, "percent_on_the_guest": 8}, "lowest_empty_orbital": {"eV": 0.5}}, "-1": {"nearest_atoms_Å": {"Se": [2.49, 2.58]}, "guest_off_its_site_Å": 0.95, "largest_move_of_a_host_atom_Å": 0.48, "the_cell's_moment_μB": 0, "highest_filled_orbital": {"eV": -0.05, "percent_on_the_guest": 7}, "lowest_empty_orbital": {"eV": 1.78, "percent_on_the_guest": 0}}, "-3": {"nearest_atoms_Å": {"Se": [2.75, 2.83, 3.0, 3.1]}, "guest_off_its_site_Å": 0.82, "largest_move_of_a_host_atom_Å": 0.66, "the_cell's_moment_μB": 0, "highest_filled_orbital": {"eV": 0.3, "percent_on_the_guest": 10}, "lowest_empty_orbital": {"eV": 1.75, "percent_on_the_guest": 1}}}}, "DD-RSH-CAM": {"moments_and_shares": "Hirshfeld's and Voronoi's, in our DFT code", "nearest_atoms_of_the_replaced_atom_Å": {"Se": [2.56, 2.56]}, "by_charge": {"+1": {"is_settled": false, "nearest_atoms_Å": {"Se": [2.67, 2.71], "Ge": [2.56, 2.99]}, "guest_off_its_site_Å": 1.31, "largest_move_of_a_host_atom_Å": 0.48, "the_cell's_moment_μB": 0, "highest_filled_orbital": {"eV": -0.18, "percent_on_the_guest": 2}, "lowest_empty_orbital": {"eV": 0.5, "percent_on_the_guest": 9}}, "0": {"nearest_atoms_Å": {"Se": [2.72]}, "guest_off_its_site_Å": 0.85, "largest_move_of_a_host_atom_Å": 0.38, "the_cell's_moment_μB": 1, "moment_on_the_guest_μB": 0.11, "highest_filled_orbital": {"eV": 0.01, "percent_on_the_guest": 6}, "lowest_empty_orbital": {"eV": 0.52, "percent_on_the_guest": 10}}, "-1": {"nearest_atoms_Å": {"Se": [2.6]}, "largest_move_of_a_host_atom_Å": 0.5, "the_cell's_moment_μB": 0, "highest_filled_orbital": {"eV": -0.05, "percent_on_the_guest": 5}, "lowest_empty_orbital": {"eV": 1.72, "percent_on_the_guest": 0}}, "-3": {"nearest_atoms_Å": {"Se": [2.75, 2.84, 3.0, 3.1]}, "guest_off_its_site_Å": 0.8, "largest_move_of_a_host_atom_Å": 0.64, "the_cell's_moment_μB": 0, "highest_filled_orbital": {"eV": 0.34, "percent_on_the_guest": 10}, "lowest_empty_orbital": {"eV": 1.7, "percent_on_the_guest": 1}}}}}, "structure": {"host": {"relaxed_in": "r²SCAN+rVV10", "relaxed_by": "our DFT code", "cell": {"a": 10.967, "b": 3.797, "c": 4.549}, "sites": [["Ge", "4c", 0.1245, 0.25, 0.1161], ["Se", "4c", 0.3517, 0.25, 0.9891]], "starting_structure": "a measured one from the Crystallography Open Database"}, "defect_in_r²SCAN+rVV10": {"supercell_vectors_Å": [[0.0, -3.797, -9.098], [0.0, -11.391, 0.0], [-10.967, 0.0, -4.549]], "the_16_nearest_atoms_from_the_guest_by_charge_Å": {"0": [["Se", 0.12, -2.26, 0.87], ["Se", 0.21, 2.25, 0.9], ["Se", 2.27, -0.01, -1.47], ["Se", -3.09, -0.04, 0.95], ["Ge", 2.63, -1.95, 1.39], ["Ge", 2.67, 1.99, 1.43], ["Ge", -0.14, -0.01, 3.66], ["Se", 2.29, 0.0, 3.03], ["Ge", -2.79, 1.87, -1.91], ["Ge", -2.75, -1.94, -1.92], ["Ge", -0.01, 3.84, -0.99], ["Ge", -0.09, -3.89, -0.99], ["Se", 0.23, 1.88, -3.66], ["Se", 0.2, -1.89, -3.77], ["Ge", -2.79, 1.88, 2.64], ["Ge", -2.76, -1.95, 2.63]], "-1": [["Se", 2.04, 0.11, -1.35], ["Se", -0.71, -1.98, 1.36], ["Se", -0.59, 2.12, 1.37], ["Ge", 1.78, -1.83, 1.8], ["Ge", 1.86, 2.03, 1.86], ["Se", -0.47, -1.81, -3.3], ["Se", -0.51, 1.95, -3.25], ["Ge", -0.84, -3.72, -0.41], ["Se", 1.62, 0.07, 3.51], ["Ge", -0.78, 3.85, -0.41], ["Ge", 2.03, -1.87, -2.86], ["Se", -3.82, -0.01, 1.37], ["Ge", 2.0, 2.09, -2.86], ["Se", 1.63, -3.65, -1.02], ["Ge", -3.46, 1.87, -1.46], ["Ge", -0.82, 0.07, 4.12]], "-3": [["Ge", -1.29, 1.67, -1.25], ["Ge", -1.23, -1.71, -1.32], ["Se", 1.18, -1.9, 1.64], ["Se", 1.14, 2.02, 1.65], ["Se", -2.22, -0.04, 2.02], ["Se", 3.01, 0.09, -0.77], ["Se", -2.05, 0.02, -3.02], ["Ge", 0.77, -3.74, 0.01], ["Se", 1.15, -1.83, -3.17], ["Se", 1.19, 1.97, -3.17], ["Ge", 0.74, 3.86, 0.0], ["Se", -3.88, -1.87, -0.56], ["Ge", 0.88, 0.08, 4.25], ["Se", -3.91, 1.82, -0.59], ["Ge", -1.93, 1.88, 3.57], ["Ge", 3.66, -1.81, 2.05]]}}}, "notes": {"on all the methods": ["Charges from +3 to −3 were calculated, in a supercell of 48 atoms whose images lie 9.9 Å apart. There, at one mean-value k-point, away from Γ, VASP relaxed 117 defect structures with PBEsol, and then, with r²SCAN+rVV10, the best at each charge that the defect held. A relaxation stops, often at its first step in the second functional, once it is predicted to gain under 4 meV more in the first or 8 meV in the second (16 after its first step), and that gain is counted. One that runs out of steps may have up to 50 meV left. The size correction (after Kumagai and Oba) uses a static permittivity of 17 to 22 by axis. Of the structures in PBEsol, 56 began from random distortions, at charges of +2, +1, 0, −1, −2 and −3, and 16 of these came to no usable end. Where PBEsol left other forms near the best there, the lowest few were relaxed in r²SCAN+rVV10 too. Last, twelve in PBEsol began from the best structure of a nearby charge. That stage, with its finds carried to nearby charges, lowered the first supercell's own state by 0.09 eV at +1, 0.07 eV at 0 and 0.07 eV at −1. Since the first supercell's size can decide between close structures, six more of them, at charges of 0, −1 and −2, were relaxed in r²SCAN+rVV10 in a larger one too. So was one that came of relaxing a winner's structure at a nearby charge in the first supercell, at a charge of +1. For the charge −1 such a structure lies 0.17 eV (13% of HSE06's gap) below the earlier choice there, and 0.03 eV above it in the first supercell. It takes that one's place in both cells. A structure that was replaced didn't go on to the hybrids, in which it could be the lower.", "Only the nearest neighbours are listed, so longer bonds may be left out.", "Every value leaves out spin–orbit coupling, which in r²SCAN+rVV10 narrows the host's gap by 0.02 eV (2%). It is strong in the 5d shell of Au, so any level or spin that involves that shell is less sure.", "The host was relaxed with its symmetry kept. On a coarser k-mesh that both codes took, VASP's gap with the supercell's PAW files differs from our DFT code's in HSE06 by −0.004 eV (−0.3%), and in DD-RSH-CAM by +0.037 eV (+2.8%).", "DD-RSH-CAM's share of exact exchange comes from the electronic permittivity in r²SCAN, and wasn't made self-consistent. Fitted to the screening in the random-phase approximation on r²SCAN's bands, its inverse range is 1.23 Å⁻¹.", "The search can still miss a lower structure. In 91 settled defects of a random sample, twelve further random starting structures at each charge that they held lowered the least energy at some Fermi level by over 0.1 eV in 11, in r²SCAN's first supercell. The median of those falls was 0.4 eV (17% of the gap), and the largest 1.9 eV. Counting unstable charges too, 27 of 424 states fell by over 0.1 eV. This record's values include no such further random structures.", "At a charge of +1, 0 and −1, the stage with random starts replaced the search's earlier state, for a gain of under 0.5 eV. That earlier state may not have gone on to any larger supercell or hybrid, where it could be the lower. ", "To scale any error here, 0.1 eV is 7.4% of this crystal's gap in HSE06. The tests and other runs of ours that the methods' notes cite mostly used earlier builds of the programs."], "on r²SCAN+rVV10": ["Aligned by the mean electrostatic potential, HSE06's valence-band top lies 0.15 eV below r²SCAN+rVV10's, and its conduction-band bottom 0.19 eV above r²SCAN+rVV10's, whose gap is 1.02 eV with the supercell's settings. Unless it is said below, a deep level stays put while those edges move, so its depth changes by that edge's shift.", "With r²SCAN+rVV10, VASP also relaxed the states that are stable or nearly so in a larger supercell, of 96 atoms whose images lie 14.2 Å apart, and corrected them likewise. That changed their energies by +0.14 eV at 0, −0.03 eV at −1, +0.19 eV at −2 and +0.34 eV at −3. In that cell they and the perfect crystal were last relaxed with four k-points in place of one, which by itself changed their energies by up to 0.02 eV, except that a state with a trapped or a widely spread carrier kept one, and takes that change from a state without it. The results include those changes, while the structures and the relaxation that follows a capture are the first cell's. Any other charge takes the change of the nearest one that was repeated, or of that one's earlier structure where the larger cell chose another. Counting from the valence-band top, and with the structures that the larger cell chose, the first cell alone gave (0/−1) at 0.23 eV; (−1/−3) at 0.91 eV. A still larger cell might move (0/−1) and (−1/−3) by up to as much again, either way.", "The level (−1/−3) takes more than one electron at once (negative U), and there the charge −2 lies 0.11 eV higher. At a charge of 0 the hole has a wide orbital made of the band's own states, so that hole's energy is counted from the valence-band top, and moves with it from r²SCAN to HSE06.", "At a charge of +3 it or the atoms near it can rearrange, but the best such structure that was found misses being stable by 0.76 eV where it comes nearest: it has 4 Se at 2.66 to 2.80 Å and 2 Ge at 2.76 to 2.97 Å, where Ge had 3 Se at 2.56 Å, and lies 1.0 Å off the site, and one Se atom has moved 0.8 Å towards the defect's site.", "These energies put the crystal 12 meV per atom above its competing phases of other formulas, which is within the functional's error, so it is taken as level with them, which narrows the chemical potentials' range or fixes them.", "At a charge of −3 the defect can capture a hole from the valence-band top, which frees 0.99 eV. The atoms then move, by 5.2 amu^½ Å in mass-weighted distance, and give 0.18 eV to phonons, so the emission peaks at 0.81 eV. The two states' parabolas cross 0.92 eV up, which is the classical barrier to capture without light. Any error in HSE06's gap passes into these energies. This capture is at the level (−2/−3), 0.99 eV above the valence-band top and 0.37 eV below the conduction-band bottom. That isn't among the levels above, since the state at a charge of −2 misses being stable by 0.11 eV where it comes nearest. With the atoms held, the captured hole's level lies near its band as the supercell's own run has that, which needn't be at the edge from which these energies count. So it may be mixed with that band's states, which would weaken the forces, and the phonons' energy, the Huang–Rhys factor and any emission's width aren't settled. This isn't the light of a transition within Au's own d or f shells, which wasn't calculated. In our tests of an earlier version of this method in GaN, emission peaks were 0.15 to 0.9 eV too low, or 4 to 26% of its gap.", "At a charge of +3 and −3 at least one starting structure didn't settle, or moved atoms too far out for this cell, and is left out. Where Au has a partly filled d or f shell, its levels are less sure, since r²SCAN misplaces such a shell. That near the conduction-band bottom, and at so high a charge, (−1/−3) may not lie in the gap at all, given the error of the correction for the cell's size.", "These further numbers aren't settled. A state at a charge of +1 isn't counted, since a carrier is too loosely held for this method to be trusted on its energy. If it is counted, then by r²SCAN+rVV10's own states, at +3, +2, +1, 0, −1, −2 and −3, (+1/0) lies 0.02 eV above the valence-band top. A carrier in a wide orbital is counted from its band edge there, and moves with it from r²SCAN to HSE06. The energy of a hole in a wide orbital depends on the cell. At its one k-point, the perfect crystal's highest filled level lies 0.17 eV below the valence-band top. At a charge of 0 the search for a trapped hole found one that is bound by 0.17 eV, but only 24% of it lies on its leading atom. The distortion that traps the hole costs 0.32 eV, so that its light would peak at 0.86 eV.", "With the Fermi level at the valence-band top, the formation energy is 1.82 eV at a charge of +2. By these runs that charge is never stable, and in a larger cell the defect may not keep it.", "With the Fermi level less than 0.12 eV below the conduction-band bottom its energy is below zero, so it would form until it had pushed the Fermi level back.", "The level (0/−1) is probably shallow, since nearly all of its depth is the correction for the cell's size.", "The chemical potentials rest on energies at 0 K in r²SCAN+rVV10, by our DFT code, of the elements, the host and any competing phases, each relaxed within its symmetry and searched for lower magnetic states in small cells. Those phases were picked from lists of known and predicted crystals by earlier calculations and learned potentials' estimates, so one may have been missed. Unmeasured cells that seem to be only the host with a little of the guest weren't counted."], "on HSE06": ["Our DFT code then relaxed the perfect cell and seven of the defect's structures in HSE06, on the same lattice but without dispersion forces. The perfect cell's atoms moved by up to 0.01 Å, which gained 0.01 eV, and the defect's structures were given the same moves beforehand. The valence-band top and the gap of 1.37 eV are HSE06's by our DFT code for the crystal's own cell, whose atoms were relaxed likewise, but on a k-mesh and with its symmetry kept. That widened the gap by 0.01 eV.", "A carrier that is widely spread in r²SCAN isn't shown to be localised in the hybrid. In so small a cell such a hole's exchange with itself and the size correction tend to make its level too deep, and it may really be shallow.", "A charge of +1 isn't counted, since its last carriers may belong to the host, and stay near the defect only in so small a cell. But it may be a real state of the defect.", "At each structure's end our DFT code searched for a lower electronic state, with the net spin free. The atoms were held in that search, so it can miss a state that is lower only once they have moved. For the states that count it found none more than 0.03 eV lower.", "With r²SCAN+rVV10, VASP also relaxed the states that are stable or nearly so in a larger supercell, of 96 atoms whose images lie 14.2 Å apart, and corrected them likewise. That changed their energies by +0.14 eV at 0, −0.03 eV at −1, +0.19 eV at −2 and +0.34 eV at −3. In that cell they and the perfect crystal were last relaxed with four k-points in place of one, which by itself changed their energies by up to 0.02 eV, except that a state with a trapped or a widely spread carrier kept one, and takes that change from a state without it. HSE06 wasn't run in that cell, and its energies at those charges are given the same changes. A still larger cell might move a level by up to as much again, either way. Any other charge takes the change of the nearest one that was repeated, or of that one's earlier structure where the larger cell chose another.", "As the Fermi level rises through the gap, the defect's charge seems to go from +1 to 0, then −1, then −3. (+1/0) isn't settled, and came out 0.11 eV above the valence-band top and 1.25 eV below the conduction-band bottom. (0/−1) lies 0.14 eV above the valence-band top and 1.23 eV below the conduction-band bottom. (−1/−3) lies 1.26 eV above the valence-band top and 0.10 eV below the conduction-band bottom. It takes more than one electron at once (negative U), and there the charge −2 lies 0.21 eV higher.", "Counting from the valence-band top, the study from r²SCAN+rVV10's energies, in HSE06's gap of 1.36 eV on r²SCAN's structure, has (0/−1) at 0.06 eV; (−1/−3) at 1.10 eV.", "At a charge of +3 it can rearrange, but the best such structure that was found misses being stable by 0.46 eV where it comes nearest: it has 3 Se at 2.58 to 2.65 Å and 2 Ge at 2.68 to 3.11 Å, where Ge had 3 Se at 2.55 Å (of which 1 Se is now 3.30 Å away), and lies 1.0 Å off the site, and 2 Se atoms have moved 1.0 Å off their sites.", "The defect's own relaxation in HSE06 gained 0.25 eV at +3, 0.04 eV at +2, 0.02 eV at +1, 0.02 eV at 0, 0.02 eV at −1, 0.04 eV at −2 and 0.03 eV at −3.", "The following capture's numbers are only for information, and aren't settled, since one of its two states isn't counted as stable. At a charge of −3 the defect can capture a hole from the valence-band top, which frees 1.05 eV. The atoms then move, by 5.5 amu^½ Å in mass-weighted distance, and give 0.17 eV to phonons, so the emission peaks at 0.88 eV. By the forces that set off that motion, the phonons' mean energy is 14 meV, and so the Huang–Rhys factor is 12. That makes the band 0.11 eV wide at half its height in the cold, and 0.22 eV at 300 K. The two states' parabolas cross 1.2 eV up, which is the classical barrier to capture without light. Any error in HSE06's gap passes into these energies. This capture is at the level (−2/−3), 1.05 eV above the valence-band top and 0.32 eV below the conduction-band bottom. That isn't among the levels above, since the state at a charge of −2 misses being stable by 0.21 eV where it comes nearest. In that state, with one unpaired electron and 59% of the atoms' spin on two Ge, one Au and two Se, it has 2 Ge at 2.59 Å and 4 Se at 2.73 to 3.09 Å, where Ge had 3 Se at 2.55 Å, and lies 0.9 Å off the site.", "At a charge of +3 and −3 at least one starting structure didn't settle, or moved atoms too far out for this cell, and is left out. Where Au has a partly filled d or f shell, its levels are less sure, since its starting structures and spins come from semilocal functionals, and a hybrid too can misplace such a shell. That near the conduction-band bottom, and at so high a charge, (−1/−3) may not lie in the gap at all, given the error of the correction for the cell's size."], "on DD-RSH-CAM": ["Our DFT code then relaxed the perfect cell and seven of the defect's structures in DD-RSH-CAM, on the same lattice but without dispersion forces. The perfect cell's atoms moved by up to 0.01 Å, which gained 0.01 eV, and the defect's structures were given the same moves beforehand. The valence-band top and the gap of 1.31 eV are DD-RSH-CAM's by our DFT code for the crystal's own cell, whose atoms were relaxed likewise, but on a k-mesh and with its symmetry kept. That hardly changed the gap. DD-RSH-CAM's share of exact exchange falls from 100% at short range to 8% at long range, which is the inverse of the crystal's electronic permittivity, and is half way between at 0.4 Å.", "A carrier is widely spread in the hybrid. In so small a cell such a hole's exchange with itself and the size correction tend to make its level too deep, and it may really be shallow. The levels beside a charge of +1 aren't settled.", "A charge of +1 isn't counted, since its last carriers are probably the band's own, which only so small a cell holds near the defect.", "At each structure's end our DFT code searched for a lower electronic state, with the net spin free. The atoms were held in that search, so it can miss a state that is lower only once they have moved. For the states that count it found none more than 0.03 eV lower.", "With r²SCAN+rVV10, VASP also relaxed the states that are stable or nearly so in a larger supercell, of 96 atoms whose images lie 14.2 Å apart, and corrected them likewise. That changed their energies by +0.14 eV at 0, −0.03 eV at −1, +0.19 eV at −2 and +0.34 eV at −3. In that cell they and the perfect crystal were last relaxed with four k-points in place of one, which by itself changed their energies by up to 0.02 eV, except that a state with a trapped or a widely spread carrier kept one, and takes that change from a state without it. DD-RSH-CAM wasn't run in that cell, and its energies at those charges are given the same changes. A still larger cell might move a level by up to as much again, either way. Any other charge takes the change of the nearest one that was repeated, or of that one's earlier structure where the larger cell chose another.", "As the Fermi level rises through the gap, the defect's charge seems to go from +1 to 0, then −1, then −3. (+1/0) isn't settled, and came out 0.11 eV above the valence-band top and 1.20 eV below the conduction-band bottom. (0/−1) lies 0.15 eV above the valence-band top and 1.16 eV below the conduction-band bottom. (−1/−3) lies 1.27 eV above the valence-band top and 0.04 eV below the conduction-band bottom. It takes more than one electron at once (negative U), and there the charge −2 lies 0.17 eV higher.", "Counting from the valence-band top, the study from r²SCAN+rVV10's energies, in HSE06's gap of 1.4 eV, has (0/−1) at 0.06 eV; (−1/−3) at 1.10 eV. That puts (0/−1) 1.30 eV and (−1/−3) 0.26 eV below HSE06's conduction-band bottom.", "In DD-RSH-CAM some of the charge is in a band at a charge of +3, so that state is left out.", "The defect's own relaxation in DD-RSH-CAM gained 0.03 eV at +2, 0.03 eV at +1, 0.03 eV at 0, 0.02 eV at −1, 0.05 eV at −2 and 0.04 eV at −3. At a charge of +1 and 0 a carrier has a wide orbital, which in so small a cell gains up to 0.14 eV too much by exchange with itself, so it may be bound that much less.", "The following capture's numbers are only for information, and aren't settled, since one of its two states isn't counted as stable. At a charge of −3 the defect can capture a hole from the valence-band top, which frees 1.10 eV. The atoms then move, by 5.4 amu^½ Å in mass-weighted distance, and give 0.16 eV to phonons, so the emission peaks at 0.94 eV. By the forces that set off that motion, the phonons' mean energy is 13 meV, and so the Huang–Rhys factor is 13. That makes the band 0.11 eV wide at half its height in the cold, and 0.22 eV at 300 K. The two states' parabolas cross 1.4 eV up, which is the classical barrier to capture without light. Any error in DD-RSH-CAM's gap passes into these energies. This capture is at the level (−2/−3), 1.10 eV above the valence-band top and 0.21 eV below the conduction-band bottom. That isn't among the levels above, since the state at a charge of −2 misses being stable by 0.17 eV where it comes nearest. In that state, with one unpaired electron and 58% of the atoms' spin on two Ge, one Au and two Se, it has 2 Ge at 2.61 Å and 4 Se at 2.75 to 3.10 Å, where Ge had 3 Se at 2.56 Å, and lies 0.9 Å off the site.", "At a charge of +3 and −3 at least one starting structure didn't settle, or moved atoms too far out for this cell, and is left out. Where Au has a partly filled d or f shell, its levels are less sure, since its starting structures and spins come from semilocal functionals, and a hybrid too can misplace such a shell. That near the conduction-band bottom, and at so high a charge, (−1/−3) may not lie in the gap at all, given the error of the correction for the cell's size."]}, "run_times": ["HSE06 single point, with a search for lower states, in our DFT code, 2 runs (48 atoms): 153 to 291 s each on 8 vCPUs (AMD EPYC).", "HSE06 relaxation, with a search for lower states, in our DFT code, 9 runs (48 atoms): 397 to 1,803 s each on 8 vCPUs (AMD EPYC, Intel Xeon).", "HSE06 band edges of the host in our DFT code, 2 runs (8 atoms): 10 to 13 s each on 16 vCPUs (AMD EPYC).", "HSE06 relaxation of the host's own cell in our DFT code (8 atoms): 38 s on 8 vCPUs (Intel Xeon).", "DD-RSH-CAM single point, with a search for lower states, in our DFT code, 2 runs (48 atoms): 207 to 260 s each on 8 vCPUs (AMD EPYC).", "DD-RSH-CAM relaxation, with a search for lower states, in our DFT code, 8 runs (48 atoms): 141 to 1,666 s each on 8 vCPUs (AMD EPYC, Intel Xeon).", "DD-RSH-CAM band edges of the host in our DFT code, 2 runs (8 atoms): 14 to 18 s each on 16 vCPUs (AMD EPYC).", "DD-RSH-CAM relaxation of the host's own cell in our DFT code (8 atoms): 96 s on 8 vCPUs (Intel Xeon).", "HSE06 single point of a reference in our DFT code, 2 runs (1 to 2 atoms): 9 to 20 s each on 8 vCPUs (AMD EPYC).", "r²SCAN+rVV10 single point, with a search for lower states, in our DFT code, 4 runs (48 atoms): 36 to 83 s each on 8 vCPUs (AMD EPYC).", "r²SCAN+rVV10 single point of a reference in our DFT code, 2 runs (1 to 2 atoms): 3 to 4 s each on 8 vCPUs (AMD EPYC)."]}